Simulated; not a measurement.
{"formula": "CaPd5Ga2", "space_group": "Immm", "property": "relaxed structure and formation energy", "method": {"name": "r²SCAN", "program": "dft", "known_error": "On alloys and other crystals with few anions or none in our tests, it missed measured formation enthalpies by 0.05 eV per atom and volumes by 1.5% on average. Its competing phases and elements may have used any of our builds. Put on one zero, their energies agreed within 0.13 meV per atom in nine of ten, but about one magnetic run in fifty ended in another state."}, "notes": ["A learned potential took the relaxation's first steps, and DFT finished it. No distortion of lower symmetry was looked for, except any that an order of spins or orbitals brings, so the crystal may be unstable against one.", "The hull is built from a list of measured and predicted phases of these elements, in the same method. Most of those were relaxed by a learned potential and then loosely by DFT, which in a few left the potential's cell as it was.", "In our tests the cohesive energies of 22 transition metals missed by 0.4 eV per atom on average, and a compound carries its elements' errors in proportion.", "The states at the Fermi level are averaged over about 0.1 eV.", "A label such as Pd1 counts that element's sites, in the structure's order.", "The formation energy is relative to fcc Ca, fcc Pd (ferromagnetic in r²SCAN, unlike the real metal; the moments lower that metal by about 10 meV per Pd atom) and α-Ga.", "Our list of phases has no other structure of this formula, so none was compared."], "values": {"formation_energy_eV_per_atom": -0.663, "energy_above_hull_meV_per_atom": 50, "cohesive_energy_eV_per_atom": 4.2, "band_gap_eV": 0.0, "states_at_fermi_level_per_eV_per_atom": 0.27, "unenhanced_sommerfeld_coefficient_mJ_per_K2_per_mol_of_atoms": 0.63, "density_g_per_cm3": 8.55, "volume_Å3_per_atom": 17.28, "magnetic_order": "none", "dimensions_of_bonding": 3, "is_polar": false, "nearest_neighbours_Å": {"Pd–Ga": 2.43, "Ca–Pd": 3.23}, "neighbours": {"Ca": "10 Pd (8 at 3.23 and 2 at 3.53 Å) and 4 Ga at 3.25 Å", "Pd1": "2 Ga at 2.43 Å (180° apart), 8 Pd at 2.79 Å and 2 Ca at 3.53 Å", "Pd2": "3 Ga (1 at 2.43 and 2 at 2.59 Å), 6 Pd at 2.78 to 3.00 Å and 2 Ca at 3.23 Å", "Ga": "7 Pd (3 at 2.43 and 4 at 2.59 Å) and 2 Ca at 3.25 Å"}, "shortest_distances_of_other_pairs_Å": {"Ca–Ca": 3.89, "Ga–Ga": 3.89}, "lowest_mixture_of_other_formulas": [{"formula": "Ca2Pd9Ga3", "space_group": "C2/c", "share_of_atoms": 0.7, "formation_energy_eV_per_atom": -0.705, "structure_is_by_analogy": true}, {"formula": "Pd2Ga", "space_group": "Pnma", "share_of_atoms": 0.15, "formation_energy_eV_per_atom": -0.645, "structure_is_from": "the Materials Project"}, {"formula": "CaPd3Ga2", "space_group": "Imma", "share_of_atoms": 0.15, "formation_energy_eV_per_atom": -0.818, "structure_is_from": "our own calculations"}], "energy_above_that_mixture_meV_per_atom": 50}, "structure": {"cell": {"a": 3.888, "b": 7.051, "c": 10.088}, "sites": [["Ca", "2a", 0, 0, 0], ["Pd", "2d", 0.5, 0, 0.5], ["Pd", "8l", 0, 0.1975, 0.357], ["Ga", "4j", 0.5, 0, 0.2587]], "relaxed_in": "r²SCAN", "before_relaxation": {"source": "a calculated one from the Alexandria database", "space_group": "Immm", "cell": {"a": 3.908, "b": 7.163, "c": 10.159}, "sites": [["Ca", "2a", 0, 0, 0], ["Pd", "2d", 0.5, 0, 0.5], ["Pd", "8l", 0, 0.198, 0.357], ["Ga", "4j", 0.5, 0, 0.2579]]}}, "notes_on_the_results": {"notes": ["No lower state came from starting with parallel spins."]}, "run_times": {"relaxation_and_ground_state": ["The learned potential PET-MAD, first guess at the structure, which DFT may not use (8 atoms): 12 s on 4 vCPUs (AMD EPYC).", "r²SCAN single point, 5 runs (8 atoms): from 9 s (72 k-points, spin-polarised) to 23 s (640 k-points) on 4 vCPUs (AMD EPYC), summing to 75 s.", "r²SCAN relaxation (8 atoms, 288 k-points, 4 steps): 7 s on 16 vCPUs (AMD EPYC).", "r²SCAN single point with band energies (8 atoms, 320 k-points, bands at 286 k-points): 12 s on 16 vCPUs (AMD EPYC).", "Together these used 11 vCPU-minutes."]}}